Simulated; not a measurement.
{"formula": "Sr2Bi2O7", "space_group": "Imma", "property": "point defect", "of": {"defect": "interstitial Sr"}, "method": {"name": "HSE06 supercell at one k-point, with the atoms held where r²SCAN left them after a search in PBEsol, and corrected for its size", "program": "VASP 6.6.1, with our DFT code for the band gap and the permittivities, and pydefect 0.10.1 for the correction"}, "notes": ["Charges from +2 to 0 were calculated, in a supercell of 88 atoms whose images lie 11.1 Å apart. There, at one mean-value k-point, away from Γ, VASP relaxed six defect structures with PBEsol, and then, with r²SCAN, the best at each charge that the defect held. A relaxation stops, often at its first step in the second functional, once it is predicted to gain under 4 meV more in the first or 8 meV in the second, and that gain is counted. One that runs out of steps may have up to 50 meV left. The size correction (after Kumagai and Oba) uses a static permittivity of 15 to 24 by axis.", "Only its likeliest places were calculated, so a lower one may have been missed. Only the nearest neighbours are listed, so longer bonds may be left out.", "A shallow level's depth isn't the hybrid's own, since the model takes its mass and permittivity from the study in r²SCAN."], "caution": "Some of these results are doubtful; see the notes after them.", "values": {"host_band_gap_eV": 1.67, "stable_charges": [2, 1, 0], "further_charges_may_be_stable": true, "transition_levels": [{"charges": "+2/+1", "above_valence_band_eV": 1.62, "below_conduction_band_eV": 0.05, "kind": "shallow donor"}, {"charges": "+1/0", "above_valence_band_eV": 1.66, "below_conduction_band_eV": 0.01, "kind": "shallow donor"}]}, "structure": {"cell": {"a": 7.814, "b": 10.811, "c": 7.892}, "sites": [["Sr", "4a", 0, 0, 0], ["Sr", "4c", 0.25, 0.25, 0.25], ["Bi", "4b", 0, 0, 0.5], ["Bi", "4d", 0.25, 0.25, 0.75], ["O", "4e", 0, 0.25, 0.8526], ["O", "8h", 0, 0.0949, 0.2747], ["O", "16j", 0.2115, 0.1185, 0.5599]], "relaxed_in": "r²SCAN", "starting_structure": "a guess, made by putting other elements into another crystal's structure, and relaxing or resizing it with learned potentials"}, "ground_state": {"method": "r²SCAN", "program": "our DFT code", "energy_above_hull_meV_per_atom": 0, "magnetic_order": "none"}, "notes_on_the_results": {"notes": ["VASP then ran HSE06 on two of the defect's structures and on the perfect cell, with the atoms held. Those are the states that were stable in r²SCAN or might become so, and the hybrid hasn't tested any other charge. The valence-band top is the perfect cell's highest level, moved by r²SCAN's step from its k-point to the true top, and the gap of 1.7 eV is HSE06's by our DFT code. These values leave out spin–orbit coupling, which widens the ground state's gap by 0.04 eV.", "As the Fermi level rises through the gap, the defect's charge goes from +2 to +1, then 0. (+2/+1) is shallow: no deeper state of its electron was found, and a hydrogen-like model with a calculated band mass of 0.3 free-electron masses binds it by roughly 0.05 eV. (+1/0) is shallow: no deeper state of its electron was found, and a hydrogen-like model with a calculated band mass of 0.3 free-electron masses binds it by roughly 0.013 eV. No negative state was found to be stable in the gap.", "Counting from the valence-band top, the study from r²SCAN's energies, in the same gap, has (+2/+1) shallow, about 0.05 eV from the conduction-band bottom by a hydrogen-like model; (+1/0) shallow, about 0.013 eV from the conduction-band bottom by a hydrogen-like model.", "At a charge of +2, it has 6 O at 2.34 to 2.40 Å.", "In HSE06 some of the charge is in a band at a charge of +1, so that state is left out.", "No run was made at a negative charge, since the search stops where PBEsol shows no level of the defect's own for more electrons, so such a state isn't ruled out.", "These further numbers aren't settled. A state at a charge of +1 isn't counted, since some of the charge is in a band. If it is counted, then by HSE06's own states, at +2 and +1, (+2/+1) lies 0.14 eV inside the conduction band. The energy of so spread an electron depends on the cell. At its one k-point, the perfect crystal's lowest empty level lies 0.48 eV above the conduction-band bottom, and the electron gains up to 0.10 eV by exchange with itself.", "The remaining notes are on the crystal's structure and ground state.", "At its size, the gap in r²SCAN is typically 20 to 40% too narrow, by our tests, and can be under half the real one."], "on_the_method": {"known_error": "This sort of defect wasn't checked systematically, but donors' levels deeper than 0.1 eV were 0.3 eV from measured ones on average, and anion vacancies' 0.5 eV."}}, "run_times": {"this_property": ["Our DFT code, r²SCAN single point (22 atoms, 3×3×3 k-mesh): 12 s on 4 vCPUs (AMD EPYC).", "Our DFT code, HSE06 single point with band energies (22 atoms, 48 k-points, bands at 3 k-points): 16 min on 16 vCPUs (AMD EPYC).", "Our DFT code, r²SCAN single point with band energies (22 atoms, 4×4×4 k-mesh, bands at 4 k-points): 23 s on 4 vCPUs (AMD EPYC).", "Our DFT code, r²SCAN DFPT Γ-point phonons, permittivity and Born charges with their ground state (22 atoms, 4×4×4 k-mesh, further k-points of its own for the field's response): 2.1 min on 16 vCPUs (AMD EPYC).", "pydefect, finite-size charge corrections, 7 runs: 2 to 4 s each on 4 vCPUs (AMD EPYC), summing to 19 s.", "Its runs, timed or not, include those on the perfect crystal, and the semilocal search for the defect's structures."]}}